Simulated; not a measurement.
{"formula": "SrUO3", "space_group": "Pnma", "property": "relaxed structure and formation energy", "method": {"name": "r²SCAN+U (U = 1 eV on uranium)", "program": "dft", "known_error": "On oxides and halides of Ce and uranium in our tests, it missed measured formation enthalpies by 0.04 eV per atom on average."}, "notes": ["A learned potential took the relaxation's first steps, and DFT finished it. No distortion of lower symmetry was looked for, except any that an order of spins or orbitals brings, so the crystal may be unstable against one.", "The values with spin–orbit coupling rest on a further run, with no atom moved and the spins started along c. All the others leave it out.", "The hull is built from a list of measured and predicted phases of these elements, in the same method. Most of those were relaxed by a learned potential and then loosely by DFT, which in a few left the potential's cell as it was.", "The energies of the metals with a U, and of O₂, F₂ and Cl₂, each have a shift that is fitted to measured formation enthalpies.", "A label such as O1 counts that element's sites, in the structure's order.", "Our list of phases has no other structure of this formula, so none was compared.", "The moments on uranium are the spins alone, without the orbital moment, which opposes the spin and is usually as large or larger. The real moments on uranium, and their order, may be quite different, or they may vanish.", "Uranium has no stable isotope, so this crystal is radioactive.", "The formation energy isn't corrected for spin–orbit coupling.", "In our tests on UO₂, CeO₂ and CeF₃, the gap in r²SCAN+U was about 1 to 3 eV too narrow (against the measured gaps in Chen and Kaltsoyannis, J. Phys. Chem. C 126, 11426, 2022; Lukens et al., Chemical Science, 2023; and Itoh et al., Journal of Luminescence, 2009).", "r²SCAN+U can choose the wrong magnetic order, or give one to a crystal that really has none."], "caution": "Some of these results are doubtful; see the notes after them.", "values": {"formation_energy_eV_per_atom": -3.447, "energy_above_hull_meV_per_atom": 23, "band_gap_eV": 1.1, "gap_is_direct": true, "least_direct_gap_eV": 1.1, "density_g_per_cm3": 7.69, "volume_Å3_per_atom": 16.14, "magnetic_order": "ferromagnetic", "kind_of_order_is_decided_in_this_method": true, "net_moment_μB_per_formula_unit": 2.0, "band_gap_with_spin_orbit_eV": 1.02, "dimensions_of_bonding": 3, "is_polar": false, "nearest_neighbours_Å": {"U–O": 2.24, "Sr–O": 2.5}, "neighbours": {"Sr": "8 O at 2.50 to 3.11 Å [1 more O at 3.64 Å]", "U": "6 O (2 at 2.24, 2 at 2.28 and 2 at 2.29 Å) [UO₆ octahedron, angles 86 to 94°]", "O1": "2 U at 2.28 Å and 2 Sr at 2.50 and 2.59 Å", "O2": "2 U at 2.24 and 2.29 Å (146° apart) and 3 Sr (1 at 2.53, 1 at 2.85 and 1 at 3.11 Å)"}, "shortest_distances_of_other_pairs_Å": {"Sr–U": 3.55}, "lowest_mixture_of_other_formulas": [{"formula": "Sr2UO4", "space_group": "Pbam", "share_of_atoms": 0.7, "formation_energy_eV_per_atom": -3.373, "structure_is_from": "Alexandria"}, {"formula": "UO2", "space_group": "Cmce", "share_of_atoms": 0.3, "formation_energy_eV_per_atom": -3.696, "structure_is_from": "our own calculations"}], "energy_above_that_mixture_meV_per_atom": 23}, "measured": ["Measured: density 7.78 g/cm³ (perovskite, from unit-cell volume).", "Measured: formation enthalpy -1672.6 kJ/mol (298.15 K)."], "structure": {"cell": {"a": 6.229, "b": 8.629, "c": 6.007}, "sites": [["Sr", "4c", 0.0478, 0.25, 0.4874], ["U", "4a", 0, 0, 0], ["O", "4c", 0.4472, 0.25, 0.6098], ["O", "8d", 0.1998, 0.5586, 0.7019]], "relaxed_in": "r²SCAN+U (U = 1 eV on uranium)", "before_relaxation": {"source": "a calculated one from the Alexandria database", "space_group": "Pnma", "cell": {"a": 6.191, "b": 8.626, "c": 6.052}, "sites": [["Sr", "4c", 0.0437, 0.25, 0.4877], ["U", "4a", 0, 0, 0], ["O", "4c", 0.4584, 0.25, 0.6043], ["O", "8d", 0.2041, 0.5561, 0.705]]}}, "notes_on_the_results": {"notes": ["Through its 8 O, Sr shares faces with 2 U, edges with 4 Sr and 4 U, and corners with 6 Sr and 2 U. Through its 6 O, U shares faces with 2 Sr, edges with 4 Sr, and corners with 2 Sr and 6 U (U–O–U 142 to 146°).", "The formation energy is relative to fcc Sr (ferromagnetic in r²SCAN, unlike the real metal; the moments lower that metal by about 8 meV per Sr atom), uranium's fitted energy and O₂'s fitted energy.", "The relaxed crystal is itself among the listed phases, one from Alexandria.", "Occupations of the f shells' natural orbitals, out of 1 for each spin, with U = 1 eV on uranium: U, majority 0.99, 0.98, 0.15, 0.13, 0.08, 0.05 × 2 and minority 0.11, 0.10, 0.09, 0.05, 0.04, 0.03, 0.00. These 5f orbitals are found without spin–orbit coupling, which would mix them, so the real states are combinations of them.", "The electrons with a U may settle in several states, and this is the lowest that a search found in this cell.", "The band gap is direct, at Γ. Both edges of the gap belong to the majority spin."]}, "run_times": {"relaxation_and_ground_state": ["The learned potential PET-OMat, first guess at the structure, which DFT may not use (20 atoms): 11 s on 4 vCPUs (AMD EPYC).", "r²SCAN+U single point, 19 runs: from 11 s (20 atoms, 24 k-points, light settings) to 2.8 min (40 atoms, 12 k-points, spin-polarised, light settings) on 4 vCPUs, summing to 28 min.", "r²SCAN+U single point, 13 runs (spin-polarised): from 35 s (20 atoms, 24 k-points, light settings) to 20 min (40 atoms, 72 k-points) on 16 vCPUs, summing to 62 min.", "r²SCAN+U search for the lowest filling of the orbitals, 2 runs (20 atoms, 8 k-points, spin-polarised, light settings): 45 to 55 s each on 4 vCPUs (Intel Xeon).", "r²SCAN+U relaxation, with its SCF unconverged, 3 runs (spin-polarised): from 6.8 min (20 atoms, 72 k-points, 20 steps) to 82 min (40 atoms, 90 k-points, 8 steps) on 16 vCPUs, summing to 99 min.", "r²SCAN+U relaxation, 4 runs (spin-polarised): from 24 min (20 atoms, 180 k-points, 30 steps) to 38 min (40 atoms, 90 k-points, 18 steps) on 16 vCPUs, summing to 2.1 h.", "r²SCAN+U relaxation, 5 runs (spin-polarised): from 41 min (20 atoms, 180 k-points, 19 steps) to 3.2 h (40 atoms, 90 k-points, 18 steps) on 32 vCPUs, summing to 9.3 h.", "r²SCAN+U single point with band energies, 3 runs (20 atoms, spin-polarised): from 38 s (24 k-points, bands at 13 k-points) to 3.5 min (180 k-points, bands at 72 k-points) on 16 vCPUs (Intel Xeon), summing to 5.7 min.", "r²SCAN+U+SOC single point with band energies (20 atoms, 24 k-points, bands at 13 k-points): 5.0 min on 16 vCPUs (Intel Xeon).", "Together these used 379 vCPU-hours."]}}